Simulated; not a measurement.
{"series": "Knocking atoms off Ge(111), with one Cl on each top Ge atom, along the normal", "what_changes": "the kicked atoms", "about": "These values are gathered from the members' own records, and the series may have further members that aren't given here. A pair of members is compared in the methods that have both. The methods disagree on it if two put it in opposite orders, each by more than any stated margin, and it's otherwise too close to tell if one is within that margin. Signs are counted likewise. A percentage is null where the mean size is within the margin. Agreement between methods doesn't show that they're right.", "quantities": [{"quantity": "the least kick that takes it off, in eV", "methods_and_checks": ["Molecular dynamics in r²SCAN in VASP, on few k-points, with each threshold found to within 3%. Where surfaces are compared, each has one site, chosen for its few bonds to the host, and beside a foreign atom if any is. It needn't be the easiest site. A group's atoms all get the same velocity, and the threshold for a recoil of just one of them could be quite different. A sample was searched again in other functionals. Three thresholds in r²SCAN were checked against electron-beam damage. A threshold's largest part is the energy to free an atom, which was checked by 24 elements' cohesive energies, without zero-point or spin–orbit terms. In r²SCAN those are a mean of 0.36 eV (6%) off, and the differences between elements 0.51 eV (25%), of which 94% have the right sign. The three thresholds meet the marks that were set beforehand, but those differences miss theirs, of 20%, so a comparison between elemental solids is rough."], "members": [{"member": "Cl from atom 63, with 1 bond to Ge", "r²SCAN": 3.89}, {"member": "GeCl from atom 45, with 3 bonds to Ge", "r²SCAN": 5.78}]}, {"quantity": "the frozen removal energy, in eV", "methods_and_checks": ["In VASP, on few k-points. The energy to take the kicked atoms far away with every atom frozen, theirs and the slab's, as single points on the r²SCAN structure. The slab and the free atoms are each neutral, and each the lowest that a few starting spins led to. The other methods start from r²SCAN's electronic states, and only rVV10 has long-range dispersion. Nothing relaxes, so it's more than a desorption energy. It can't be measured."], "members": [{"member": "Cl from atom 63, with 1 bond to Ge", "r²SCAN": 3.5, "r²SCAN+rVV10": 3.63, "PBEsol": 3.75, "RPBE": 3.17, "HSE06": 3.46}, {"member": "GeCl from atom 45, with 3 bonds to Ge", "r²SCAN": 4.76, "r²SCAN+rVV10": 5.05, "PBEsol": 4.59, "RPBE": 3.5, "HSE06": 4.82}], "agreement": {"margin": 0.1, "all methods": {"on_each_member's_sign": {"agree": 2, "disagree": 0}, "on_each_pair's_order": {"agree": 1, "disagree": 0}}, "r²SCAN+rVV10 against r²SCAN": {"on_each_member's_sign": {"agree": 2, "disagree": 0}, "on_each_pair's_order": {"agree": 1, "disagree": 0}, "mean_difference": 0.21, "mean_absolute_difference_as_percent_of_the_mean_size": 5.1, "mean_absolute_difference_in_changes_between_members_as_percent_of_their_mean_size": 12.7}, "PBEsol against r²SCAN": {"on_each_member's_sign": {"agree": 2, "disagree": 0}, "on_each_pair's_order": {"agree": 1, "disagree": 0}, "mean_difference": 0.04, "mean_absolute_difference_as_percent_of_the_mean_size": 5.1, "mean_absolute_difference_in_changes_between_members_as_percent_of_their_mean_size": 33.3}, "RPBE against r²SCAN": {"on_each_member's_sign": {"agree": 2, "disagree": 0}, "on_each_pair's_order": {"agree": 1, "disagree": 0}, "mean_difference": -0.795, "mean_absolute_difference_as_percent_of_the_mean_size": 19.2, "mean_absolute_difference_in_changes_between_members_as_percent_of_their_mean_size": 73.8}, "HSE06 against r²SCAN": {"on_each_member's_sign": {"agree": 2, "disagree": 0}, "on_each_pair's_order": {"agree": 1, "disagree": 0}, "mean_difference": 0.01, "mean_absolute_difference_as_percent_of_the_mean_size": 1.2, "mean_absolute_difference_in_changes_between_members_as_percent_of_their_mean_size": 7.9}}}]}